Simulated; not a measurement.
{"material": "amorphous SiO₂/largely crystalline HfO₂ with an oxide layer of 50% Mg and 50% Po, at 10.9×10¹⁴ cations/cm²", "family": "thinner and thicker dipole layers between amorphous silica and largely crystalline hafnia", "design": {"dopant": "Mg", "codopant": "Po", "share": 50, "cations": 12}, "added_cations_1e14_per_cm2": {"Mg": 5.44, "Po": 5.44}, "method": "Learned potentials made this structure. NEP89 quenched the two films, and PET-MAD relaxed them, and then, with every mass set to 25 u, melted the middle of the stack at 5000 K, held it at 3200 K for 4.5 ps, cooled it to 1400 K in 9 ps and then to 100 K, and relaxed it. r²SCAN at 500 eV (PAW, Γ point, dipole correction) then relaxed it for up to 12 steps, towards 0.12 eV/Å. Atoms tagged 0 stayed where the potentials put them, and those tagged 2 moved as one body. The undoped stacks' and crystalline oxides' values were calculated beforehand in the DFT code, with the same PAW files. A threshold shift is the vacuum step of a blank, which is the same stack with a layer of HfO₂, less this stack's. The blank's layer has as many cations as this one. What HSE06 adds to the blank is taken from a blank with eight. No cell was tested for whether bonds still join the silica to the hafnia.", "check_against_measurements": "At this dose the method failed its check. With La, Al and Y, mean shifts from the blank were 0.37 V off, where predicting no shift gives 0.29, though the three came out in the measured order. From the stack with no layer, which wasn't the check's zero, they were 0.20 V off. The measured values were interpolated or scaled from other doses, and the other elements and quantities are unchecked at this one. Measured with Mg alone, in other stacks: −0.2 V (Ritzenthaler et al., ICICDT 2015) and −0.5 V (Sato et al., VLSI Symposium 2008), both at unknown doses. No measured shift was compared for Po.", "limits": "There is no silicon channel, gate metal or fixed charge, and the layer was put at the interface by hand. The potentials have no explicit long-range electrostatics. PET-MAD's energies favour large dipoles more than r²SCAN's do, so it probably exaggerates differences between layers. The slab's free faces can set its gap. The melt's height is fixed by an assumed volume for each oxide, which the added thickness mostly repeats.", "note": "This is one small glass. Its step scatters from glass to glass by 0.6 to 1.2 V, depending on the layer, so only the mean of many is a prediction. A state's shares are as the DFT code divides it among the atoms, and another division would give other shares.", "zero_of_the_shifts": "The blank only adds HfO₂ to HfO₂, which should shift nothing, yet its vacuum step lies 0.41 ± 0.05 V from that of the stack with no layer, for an unknown cause. So the zero of these shifts is unsure by about that much, and those from the blank were mostly more negative than the measured ones.", "threshold_shift_of_all_cells_V": {"mean": -0.661, "standard_error": 0.072, "cells": 127, "mean_from_the_stack_with_no_layer": -0.252}, "r2SCAN": {"vacuum_step_hafnia_less_silica_eV": -0.449, "slab_gap_eV": 2.686, "highest_filled_state_shares": {"O": 0.94, "Si": 0.0, "Hf": 0.04, "Mg": 0.01, "Po": 0.01}, "lowest_empty_state_shares": {"O": 0.47, "Si": 0.03, "Hf": 0.0, "Mg": 0.0, "Po": 0.5}, "threshold_shift_V": -1.411, "largest_force_left_eV_per_angstrom": 0.074, "dopants": {"Mg": {"effective_coordination_number": 4.34, "oxygen_bond_angstrom": 2.008, "share_of_its_oxygens_on_Si": 0.1, "share_of_its_oxygens_on_Hf": 0.76}, "Po": {"effective_coordination_number": 3.5, "oxygen_bond_angstrom": 2.063, "share_of_its_oxygens_on_Si": 0.2, "share_of_its_oxygens_on_Hf": 0.5}}, "Si_O_Si_bridges": 45, "oxygens_on_one_Si": 6, "O_O_bonds": 0}, "structure_from_the_learned_potentials": {"cell_angstrom": [10.5, 10.5, 30.0], "elements": "O Si O O O O Si O O O Si O O Si O O Si Si Si O O Si O O O Si Si O Si O O O Si O O Si Si O O Si O Si O Si O O O O Si Si O O Si O O Si O O Si O O O O O O O Si O O O Si O O O Hf O O O O O Hf O O Hf O O Hf O O O Hf O O O Hf O O O Hf O Hf O O O O O O O O O O O Hf O O Hf Hf Hf O O Hf O O Hf Hf Hf Hf Hf Hf Hf O O O Hf Hf Hf O O O O O O Hf O O Mg Mg O O O O Po O O O Po Mg O O O O Mg Mg O Po O Po Po Po O O O Mg O", "tags": "010010001011001101110100101100110100100110001000000100100001011101101111112212221112112212212112212111222112122222112122222121222111111121111212111111111111111111111111111111", "positions_angstrom": [[7.891, 5.193, 6.483], [7.754, 2.797, 11.395], [6.822, 0.282, 8.213], [1.609, 0.13, 8.163], [1.676, 2.219, 10.396], [0.536, 1.276, 6.042], [8.693, 3.921, 7.147], [8.406, 7.182, 8.184], [3.087, 6.247, 12.92], [0.491, 7.145, 8.076], [8.848, 4.978, 10.151], [7.8, 1.863, 10.043], [2.058, 3.404, 5.533], [9.74, 7.282, 9.123], [9.957, 6.143, 10.237], [7.032, 8.94, 10.148], [4.563, 2.6, 8.422], [4.016, 7.035, 11.858], [3.187, 4.717, 13.515], [7.477, 5.791, 10.375], [5.439, 8.671, 7.916], [10.074, 10.163, 10.497], [3.94, 5.146, 5.394], [1.858, 6.798, 5.804], [2.508, 4.754, 9.719], [4.308, 0.776, 6.093], [6.056, 5.18, 10.804], [0.989, 10.158, 11.326], [6.03, 9.64, 9.066], [7.02, 7.79, 6.01], [6.168, 10.39, 12.165], [4.277, 8.572, 12.254], [7.302, 1.797, 8.479], [9.891, 8.752, 9.756], [4.41, 7.724, 5.648], [0.564, 7.515, 6.48], [7.417, 9.43, 11.673], [9.622, 7.086, 5.852], [4.414, 2.258, 5.344], [2.808, 3.418, 10.588], [8.364, 0.601, 19.096], [1.221, 1.483, 8.966], [6.127, 2.892, 8.519], [3.434, 6.524, 6.13], [6.371, 3.685, 11.354], [3.928, 3.719, 7.467], [5.436, 10.142, 5.736], [4.317, 1.161, 7.684], [8.194, 6.815, 6.604], [3.628, 3.622, 5.878], [8.135, 2.38, 7.195], [10.33, 2.682, 14.835], [0.884, 2.815, 6.462], [3.536, 6.479, 7.74], [10.23, 0.947, 9.478], [1.424, 10.497, 6.541], [8.848, 4.271, 8.708], [2.868, 0.084, 5.805], [5.616, 8.594, 6.299], [9.032, 3.84, 11.259], [0.703, 9.109, 6.223], [5.383, 6.168, 11.874], [2.569, 2.256, 16.579], [4.766, 10.114, 10.023], [10.112, 3.799, 6.374], [4.044, 2.618, 9.929], [3.602, 5.894, 9.246], [1.507, 2.741, 7.978], [5.065, 5.219, 9.51], [9.354, 1.113, 16.722], [4.641, 10.049, 11.661], [3.421, 7.084, 10.337], [6.728, 5.987, 20.946], [0.837, 1.32, 18.693], [10.113, 0.666, 23.126], [8.365, 10.049, 22.84], [7.941, 3.19, 18.615], [6.613, 9.727, 24.651], [8.364, 7.326, 22.647], [8.36, 2.076, 22.64], [8.8, 7.271, 17.264], [7.74, 7.948, 15.604], [6.28, 4.877, 17.046], [4.862, 8.58, 24.228], [10.101, 6.169, 21.009], [5.065, 6.346, 18.969], [1.362, 8.582, 24.232], [1.361, 4.803, 22.842], [3.156, 1.368, 20.858], [4.862, 10.05, 22.837], [8.362, 3.327, 24.226], [3.255, 5.44, 17.174], [8.363, 4.801, 22.84], [1.291, 6.395, 18.908], [8.228, 7.346, 20.492], [3.113, 2.034, 24.596], [3.117, 7.286, 24.604], [0.329, 4.099, 17.363], [6.612, 5.915, 23.131], [7.864, 8.41, 18.661], [10.273, 10.055, 19.187], [4.539, 0.435, 15.969], [4.86, 4.802, 22.841], [6.609, 7.287, 24.599], [6.611, 2.035, 24.594], [1.609, 9.19, 19.557], [0.395, 0.06, 14.033], [4.858, 7.327, 22.644], [3.074, 6.499, 20.9], [4.86, 2.076, 22.64], [10.109, 2.033, 24.599], [1.362, 10.051, 22.839], [3.112, 0.666, 23.125], [1.359, 7.329, 22.65], [7.253, 5.461, 13.852], [8.367, 2.199, 20.483], [8.364, 8.579, 24.23], [0.589, 2.288, 16.832], [3.111, 9.728, 24.652], [1.359, 2.078, 22.642], [4.861, 3.327, 24.226], [10.114, 9.726, 24.655], [10.11, 7.284, 24.608], [1.154, 7.523, 20.584], [10.112, 5.917, 23.134], [1.247, 2.216, 20.518], [1.36, 3.329, 24.228], [6.614, 0.664, 23.124], [3.111, 5.917, 23.133], [6.503, 9.885, 19.272], [1.11, 7.134, 15.608], [9.975, 3.335, 20.462], [6.542, 0.779, 20.989], [6.56, 4.787, 19.13], [3.194, 5.288, 19.17], [5.054, 2.183, 20.502], [6.611, 4.475, 24.654], [1.923, 3.906, 19.807], [8.505, 5.955, 18.834], [6.714, 3.377, 20.764], [4.637, 3.832, 19.397], [10.111, 4.474, 24.656], [7.472, 1.686, 17.412], [3.11, 4.475, 24.656], [6.898, 10.176, 17.031], [6.456, 4.236, 15.135], [5.04, 7.35, 20.67], [4.762, 7.997, 16.084], [7.332, 2.432, 15.536], [5.73, 1.417, 18.656], [8.824, 10.263, 11.534], [1.555, 1.022, 12.752], [3.003, 3.724, 12.161], [3.573, 0.551, 12.338], [10.354, 8.512, 17.647], [1.914, 7.97, 17.167], [5.004, 6.336, 16.997], [7.926, 2.111, 12.809], [1.985, 4.456, 14.558], [9.249, 5.893, 15.842], [7.511, 8.286, 12.772], [10.396, 4.858, 19.266], [0.592, 5.22, 15.71], [4.64, 9.414, 18.743], [8.586, 6.841, 13.998], [4.5, 4.335, 14.422], [3.512, 0.521, 17.711], [8.906, 1.312, 14.52], [5.905, 9.451, 15.405], [10.164, 0.808, 20.99], [1.999, 10.014, 16.706], [6.584, 8.59, 20.781], [3.316, 3.92, 15.986], [9.842, 8.66, 20.566]]}, "structure_after_r2SCAN": {"cell_angstrom": [10.5, 10.5, 30.0], "elements": "O Si O O O O Si O O O Si O O Si O O Si Si Si O O Si O O O Si Si O Si O O O Si O O Si Si O O Si O Si O Si O O O O Si Si O O Si O O Si O O Si O O O O O O O Si O O O Si O O O Hf O O O O O Hf O O Hf O O Hf O O O Hf O O O Hf O O O Hf O Hf O O O O O O O O O O O Hf O O Hf Hf Hf O O Hf O O Hf Hf Hf Hf Hf Hf Hf O O O Hf Hf Hf O O O O O O Hf O O Mg Mg O O O O Po O O O Po Mg O O O O Mg Mg O Po O Po Po Po O O O Mg O", "tags": "010010001011001101110100101100110100100110001000000100100001011101101111112212221112112212212112212111222112122222112122222121222111111121111212111111111111111111111111111111", "positions_angstrom": [[7.891, 5.193, 6.483], [7.71, 2.803, 11.362], [6.822, 0.282, 8.213], [1.609, 0.13, 8.163], [1.649, 2.211, 10.385], [0.536, 1.276, 6.042], [8.693, 3.921, 7.147], [8.406, 7.182, 8.184], [3.044, 6.165, 12.95], [0.491, 7.145, 8.076], [8.82, 4.983, 10.144], [7.803, 1.856, 10.028], [2.058, 3.404, 5.533], [9.74, 7.282, 9.123], [9.934, 6.142, 10.241], [7.046, 8.91, 10.104], [4.563, 2.6, 8.422], [3.942, 6.98, 11.878], [3.134, 4.599, 13.447], [7.445, 5.791, 10.369], [5.439, 8.671, 7.916], [10.082, 10.168, 10.491], [3.94, 5.146, 5.394], [1.858, 6.798, 5.804], [2.476, 4.723, 9.649], [4.308, 0.776, 6.093], [6.02, 5.179, 10.79], [0.984, 10.197, 11.319], [6.03, 9.64, 9.066], [7.02, 7.79, 6.01], [6.184, 10.237, 12.205], [4.221, 8.515, 12.282], [7.302, 1.797, 8.479], [9.891, 8.75, 9.754], [4.41, 7.724, 5.648], [0.564, 7.515, 6.48], [7.45, 9.328, 11.639], [9.622, 7.086, 5.852], [4.414, 2.258, 5.344], [2.777, 3.393, 10.525], [8.165, 0.164, 18.828], [1.221, 1.483, 8.966], [6.127, 2.892, 8.519], [3.434, 6.524, 6.13], [6.319, 3.665, 11.278], [3.928, 3.719, 7.467], [5.436, 10.142, 5.736], [4.317, 1.161, 7.684], [8.194, 6.815, 6.604], [3.628, 3.622, 5.878], [8.135, 2.38, 7.195], [10.175, 2.395, 14.612], [0.884, 2.815, 6.462], [3.536, 6.479, 7.74], [10.216, 0.94, 9.452], [1.424, 10.497, 6.541], [8.848, 4.271, 8.708], [2.868, 0.084, 5.805], [5.616, 8.594, 6.299], [8.988, 3.848, 11.259], [0.703, 9.109, 6.223], [5.336, 6.156, 11.864], [2.395, 1.833, 16.287], [4.781, 10.088, 10.052], [10.112, 3.799, 6.374], [4.02, 2.582, 9.908], [3.565, 5.883, 9.237], [1.507, 2.741, 7.978], [5.032, 5.226, 9.499], [9.162, 0.732, 16.447], [4.64, 9.987, 11.688], [3.344, 7.038, 10.36], [6.52, 5.537, 20.702], [0.666, 0.859, 18.434], [9.912, 0.204, 22.88], [8.165, 9.588, 22.594], [7.742, 2.75, 18.392], [6.413, 9.266, 24.405], [8.163, 6.864, 22.401], [8.16, 1.615, 22.394], [8.578, 6.822, 17.08], [7.56, 7.516, 15.402], [6.138, 4.475, 16.829], [4.662, 8.118, 23.982], [9.906, 5.712, 20.758], [4.86, 5.904, 18.735], [1.161, 8.12, 23.986], [1.161, 4.342, 22.596], [2.964, 0.904, 20.583], [4.661, 9.589, 22.591], [8.161, 2.866, 23.98], [3.037, 5.027, 16.949], [8.162, 4.339, 22.594], [1.091, 5.962, 18.654], [8.026, 6.898, 20.276], [2.913, 1.573, 24.35], [2.916, 6.824, 24.358], [0.176, 3.643, 17.158], [6.412, 5.453, 22.885], [7.671, 7.986, 18.433], [10.083, 9.589, 18.954], [4.34, -0.006, 15.698], [4.66, 4.341, 22.595], [6.408, 6.825, 24.353], [6.411, 1.574, 24.348], [1.4, 8.745, 19.327], [0.544, -0.163, 14.053], [4.658, 6.866, 22.398], [2.868, 6.044, 20.649], [4.66, 1.615, 22.394], [9.908, 1.572, 24.353], [1.161, 9.59, 22.593], [2.911, 0.204, 22.879], [1.158, 6.868, 22.404], [7.191, 5.134, 13.639], [8.179, 1.741, 20.256], [8.163, 8.118, 23.984], [0.433, 1.847, 16.61], [2.91, 9.266, 24.406], [1.158, 1.617, 22.396], [4.66, 2.866, 23.98], [9.913, 9.264, 24.409], [9.909, 6.822, 24.362], [0.951, 7.067, 20.347], [9.911, 5.456, 22.888], [1.06, 1.748, 20.281], [1.16, 2.868, 23.982], [6.414, 0.202, 22.878], [2.91, 5.456, 22.887], [6.301, 9.441, 19.034], [1.008, 6.732, 15.303], [9.787, 2.865, 20.229], [6.341, 0.329, 20.726], [6.359, 4.338, 18.929], [2.986, 4.84, 18.944], [4.855, 1.741, 20.268], [6.411, 4.014, 24.408], [1.73, 3.442, 19.575], [8.307, 5.506, 18.627], [6.516, 2.922, 20.532], [4.436, 3.382, 19.151], [9.911, 4.013, 24.41], [7.27, 1.261, 17.197], [2.91, 4.014, 24.41], [6.707, 9.751, 16.775], [6.378, 3.904, 14.927], [4.841, 6.891, 20.441], [4.58, 7.572, 15.87], [7.151, 2.028, 15.313], [5.521, 0.992, 18.396], [8.814, 10.251, 11.52], [1.577, 0.935, 12.841], [3.037, 3.701, 12.063], [3.581, 0.496, 12.36], [10.148, 8.051, 17.385], [1.721, 7.521, 16.92], [4.81, 5.897, 16.765], [7.832, 2.086, 12.752], [1.9, 4.132, 14.371], [9.161, 5.5, 15.641], [7.647, 8.138, 12.663], [10.222, 4.405, 19.067], [0.5, 4.818, 15.552], [4.438, 8.998, 18.456], [8.524, 6.496, 13.862], [4.43, 4.163, 14.343], [3.336, 0.064, 17.472], [8.748, 1.037, 14.314], [5.694, 9.019, 15.185], [9.967, 0.343, 20.723], [1.841, 9.552, 16.5], [6.372, 8.143, 20.531], [3.203, 3.495, 15.793], [9.634, 8.197, 20.315]]}, "run_times": ["melt and quench of 2 cells with the learned potential PET-MAD, 64 runs (174 atoms): 2,159 to 5,844 s each on 4 vCPUs (AMD EPYC, Intel Xeon).", "r²SCAN relaxation, 128 runs (174 atoms): 508 to 2,954 s each on 16 vCPUs (AMD EPYC, Intel Xeon).", "HSE06 single point, 4 runs (174 atoms): 959 to 1,443 s each on 16 vCPUs (AMD EPYC)."]}